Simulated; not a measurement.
{"formula": "Hg2BrF", "space_group": "Cm", "property": "spin–orbit splittings at the band edges", "method": {"name": "r²SCAN with spin–orbit coupling", "program": "dft", "known_error": "In our tests on 11 semiconductors with no atom heavier than tellurium, r²SCAN's split-off energies were typically 5% under the measured ones (in Carrier and Wei, arXiv:cond-mat/0403409), while its gaps are usually too narrow, and its spin splittings have had only one test against measurement (Sakano et al., arXiv:1205.3005)."}, "notes": ["The bands, and so the gap, were made self-consistent with spin–orbit coupling, with no atom moved.", "Coordinates of k are in the reciprocal axes of the conventional cell.", "The remaining notes are on the crystal's structure and ground state.", "The gap of a halide in r²SCAN+rVV10 is typically 25 to 35% too narrow, by our tests."], "caution": "The crystal's structure or ground state is in some doubt; see the notes after the results.", "values": {"r²SCAN_gap_without_the_coupling_eV": 2.02, "r²SCAN_gap_with_the_coupling_eV": 2.02, "valence_top_at": "near k = (0.08, 0, 0.48)", "conduction_bottom_at": "near k = (1.01, 0, −0.03)", "valence_spin_splitting_meV": 15, "valence_spin_splitting_coefficient_α_eV_Å": 0.16, "conduction_spin_splitting_meV": 20, "conduction_spin_splitting_coefficient_α_eV_Å": 0.28}, "structure": {"cell": {"a": 11.509, "b": 4.071, "c": 4.58, "beta": 104.28}, "sites": [["Hg", "2a", 0, 0, 0], ["Hg", "2a", 0.229, 0, 0.1576], ["Br", "2a", 0.4481, 0, 0.4784], ["F", "2a", 0.8079, 0, 0.915]], "relaxed_in": "r²SCAN+rVV10", "starting_structure": "a calculated one from the Alexandria database"}, "ground_state": {"method": "r²SCAN+rVV10", "program": "dft", "energy_above_hull_meV_per_atom": 74, "magnetic_order": "none"}, "notes_on_the_results": {"notes": ["Without the coupling, neither edge is a threefold level that lies clear of the other bands, so no split-off energy is given.", "Spins at the valence edge: the band's two branches lie 15 meV apart. The edge lies 0.049 Å⁻¹ from the zone-boundary point k = (0, 0, 0.5), where time reversal makes them meet, and 3.1 meV higher than the band there. Near that point they part by 2αk, with a linear coefficient α of 0.16 eV Å along [2 0 −3], 0.05 along [0 1 0], and next to nothing at right angles to both. The spins mix Rashba's pattern with Dresselhaus's. Their component along any one axis makes up at most 89% of their squared length, with each direction of k weighted by its splitting squared. Rashba's pattern makes up 79% of the spins' squared length, with the same weights.", "Spins at the conduction edge: the band's two branches lie 20 meV apart. The edge lies 0.036 Å⁻¹ from the zone-boundary point k = (1, 0, 0), where time reversal makes them meet, and 4.6 meV lower than the band there. Near that point they part by 2αk, with a linear coefficient α of 0.28 eV Å roughly along [0 0 1], 0.21 along [0 1 0], and next to nothing at right angles to both. The spins circle round the point at right angles to k, in Rashba's pattern. Their component along any one axis makes up at most 63% of their squared length, with each direction of k weighted by its splitting squared. Rashba's pattern makes up 93% of the spins' squared length, with the same weights.", "The remaining notes are on the crystal's structure and ground state.", "Another structure of this formula, one from Alexandria in space group Cm too but with its atoms arranged differently, lies 15 meV per atom below the crystal."]}, "run_times": {"this_property": ["r²SCAN single point, 2 runs (4 atoms): 11 s (100 k-points) and 22 s (360 k-points) on 4 vCPUs (Intel Xeon).", "r²SCAN single point with band energies, 5 runs (4 atoms, 100 k-points): from 11 s (bands at 15 k-points) to 17 s (bands at 156 k-points) on 4 vCPUs (Intel Xeon), summing to 67 s.", "r²SCAN+SOC single point with band energies (4 atoms, 100 k-points, with a search for the band edges over many further k-points): 17 s on 16 vCPUs (Intel Xeon).", "Together these used 11 vCPU-minutes."]}}